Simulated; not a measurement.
{"formula": "Y5Sn13", "space_group": "Immm", "property": "Mössbauer parameters", "of": {"nucleus": "119Sn"}, "method": {"name": "r²SCAN", "program": "dft", "known_error": "In our tests its isomer shifts missed 27 measured ones by 0.12 mm/s on average, and its splittings were typically a quarter off, and too large for tin(II)."}, "notes": ["The parameters are for atoms at rest. Velocities are for the γ ray of 23.87 keV. The splitting has the sign of eQVzz, for the excited level's tabulated quadrupole moment Q of −132 mb (Stone, IAEA, INDC(NDS)-0833, 2021). A site's number counts its element's sites in the structure's order.", "The isomer shift is against CaSnO₃ or SnO₂, from the density at the nucleus by a straight line that is fitted to the measured shifts of 27 sites. How well it ranks similar crystals hasn't been tested.", "Spin–orbit coupling is left out, which can move the gradients at and beside Sn. In our tests it moved some heavy elements' by next to nothing, and Bi's in Bi₂Se₃ by over half.", "Where the asymmetry is near 1, the signs and Vzz's axis say little.", "The remaining notes are on the crystal's structure and ground state.", "r²SCAN puts grey tin, the reference for Sn, about 0.1 eV per atom too far below white tin, the metal (against the real difference in Mehl et al., arXiv:2010.07168). So a metal's formation energy can be about 0.1 eV too high for each Sn atom, as our fit to measured intermetallics also finds, with a wide scatter. That changes its energy above the hull only where elemental Sn is a competing phase."], "values": {"sites": {"Sn1": {"isomer_shift_mm_per_s": 2.47, "quadrupole_splitting_mm_per_s": -2.27, "Vzz_1e21_V_per_m2": 27.3, "asymmetry": 0.03, "Vzz_axis": "along c"}, "Sn2": {"isomer_shift_mm_per_s": 2.14, "quadrupole_splitting_mm_per_s": -1.57, "Vzz_1e21_V_per_m2": 16.7, "asymmetry": 0.95, "Vzz_axis": "along c"}, "Sn3": {"isomer_shift_mm_per_s": 2.2, "quadrupole_splitting_mm_per_s": -0.93, "Vzz_1e21_V_per_m2": 10.1, "asymmetry": 0.83, "Vzz_axis": "along a"}, "Sn4": {"isomer_shift_mm_per_s": 2.22, "quadrupole_splitting_mm_per_s": -0.93, "Vzz_1e21_V_per_m2": 10.5, "asymmetry": 0.67, "Vzz_axis": "along b"}, "Sn5": {"isomer_shift_mm_per_s": 2.27, "quadrupole_splitting_mm_per_s": 0.71, "Vzz_1e21_V_per_m2": -8.59, "asymmetry": 0.09, "Vzz_axis": "along c"}, "Sn6": {"isomer_shift_mm_per_s": 2.15, "quadrupole_splitting_mm_per_s": 1.5, "Vzz_1e21_V_per_m2": 15.7, "asymmetry": 0.99}, "Sn7": {"isomer_shift_mm_per_s": 2.26, "quadrupole_splitting_mm_per_s": 0.7, "Vzz_1e21_V_per_m2": -8.34, "asymmetry": 0.23, "Vzz_axis": "along c"}}, "mean_isomer_shift_mm_per_s": 2.23}, "structure": {"cell": {"a": 4.375, "b": 4.42, "c": 49.05}, "sites": [["Y", "2a", 0, 0, 0], ["Y", "4i", 0, 0, 0.3974], ["Y", "4j", 0.5, 0, 0.3279], ["Sn", "2c", 0.5, 0.5, 0], ["Sn", "4i", 0, 0, 0.1164], ["Sn", "4i", 0, 0, 0.2204], ["Sn", "4i", 0, 0, 0.2792], ["Sn", "4j", 0.5, 0, 0.0526], ["Sn", "4j", 0.5, 0, 0.1569], ["Sn", "4j", 0.5, 0, 0.4477]], "relaxed_in": "r²SCAN", "starting_structure": "a guess, made by putting other elements into another crystal's structure, and relaxing or resizing it with learned potentials"}, "ground_state": {"method": "r²SCAN", "program": "dft", "energy_above_hull_meV_per_atom": 12, "magnetic_order": "none"}, "notes_on_the_results": {"notes": ["At Sn6 the asymmetry is so near 1 that the quadrupole splitting and Vzz have no sign.", "At Sn7, a coarser mesh of k-points changes the quadrupole splitting by 0.06 mm/s.", "By Löwdin's projections, Sn1's valence shell holds 1.49 s and 2.49 p electrons, of which the p orbital along the axis of Vzz holds 0.62 electrons, and the two across it 0.93 each on average; Sn2's valence shell holds 1.42 s and 2.83 p electrons, of which the p orbital along the axis of Vzz holds 0.81 electrons, and the two across it 1.01 each on average; Sn6's valence shell holds 1.43 s and 2.81 p electrons, of which the p orbital along the axis of Vzz holds 1.10 electrons, and the two across it 0.86 each on average. These counts move charge from anions to cations, so they compare only between sites with like neighbours, and to about 0.03 electron. In our tests such counts followed large changes of a gradient, but not always those of about 10%. In a few test crystals an s electron was worth about +3.6 mm/s of shift, and a p electron −0.4."]}, "run_times": {"this_property": ["r²SCAN single point with electric field gradients, 2 runs (18 atoms): 21 s (240 k-points) and 29 s (400 k-points) on 16 vCPUs (AMD EPYC).", "r²SCAN single point (18 atoms, 240 k-points): 37 s on 16 vCPUs (AMD EPYC).", "Together these used 23 vCPU-minutes."]}}